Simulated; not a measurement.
{"formula": "Sc3Cu4", "space_group": "I4/mmm", "property": "relaxed structure and formation energy", "method": {"name": "r²SCAN", "program": "dft", "known_error": "On alloys and other crystals with few anions or none in our tests, it missed measured formation enthalpies by 0.05 eV per atom and volumes by 1.5% on average. Its competing phases and elements may have used any of our builds. Put on one zero, their energies agreed within 0.13 meV per atom in nine of ten, but about one magnetic run in fifty ended in another state."}, "notes": ["A learned potential took the relaxation's first steps, and DFT finished it. No distortion of lower symmetry was looked for, except any that an order of spins or orbitals brings, so the crystal may be unstable against one.", "The hull is built from a list of measured and predicted phases of these elements, in the same method. Most of those were relaxed by a learned potential and then loosely by DFT, which in a few left the potential's cell as it was.", "In our tests the cohesive energies of 22 transition metals missed by 0.4 eV per atom on average, and a compound carries its elements' errors in proportion.", "The states at the Fermi level are averaged over about 0.1 eV.", "A label such as Sc1 counts that element's sites, in the structure's order.", "The formation energy is relative to hcp Sc (ferromagnetic in r²SCAN, unlike the real metal; the moments lower that metal by about 40 meV per Sc atom) and fcc Cu.", "Our list of phases has no other structure of this formula, so none was compared.", "r²SCAN can give a metal moments that are too large, or that the real one lacks, and can choose the wrong order."], "caution": "Some of these results are doubtful; see the notes after them.", "structure": {"cell": {"a": 3.293, "c": 20.99}, "sites": [["Sc", "2a", 0, 0, 0], ["Sc", "4e", 0, 0, 0.302], ["Cu", "4e", 0, 0, 0.1283], ["Cu", "4e", 0, 0, 0.4313]], "relaxed_in": "r²SCAN", "before_relaxation": {"source": "a calculated one from the Alexandria database", "space_group": "I4/mmm", "cell": {"a": 3.309, "c": 21.3}, "sites": [["Sc", "2a", 0, 0, 0], ["Sc", "4e", 0, 0, 0.3023], ["Cu", "4e", 0, 0, 0.128], ["Cu", "4e", 0, 0, 0.4313]]}}, "values": {"formation_energy_eV_per_atom": -0.186, "energy_above_hull_meV_per_atom": 73, "cohesive_energy_eV_per_atom": 4.14, "band_gap_eV": 0.0, "states_at_fermi_level_per_eV_per_atom": 0.5, "unenhanced_sommerfeld_coefficient_mJ_per_K2_per_mol_of_atoms": 1.18, "density_g_per_cm3": 5.68, "volume_Å3_per_atom": 16.26, "magnetic_order": "antiferromagnetic", "kind_of_order_is_decided_in_this_method": false, "net_moment_μB_per_formula_unit": 0.0, "dimensions_of_bonding": 3, "is_polar": false, "nearest_neighbours_Å": {"Cu–Cu": 2.64, "Sc–Cu": 2.69}, "neighbours": {"Sc1": "10 Cu (2 at 2.69 and 8 at 2.74 Å) and 4 Sc at 3.29 Å", "Sc2": "5 Cu (1 at 2.71 and 4 at 2.75 Å) and 8 Sc (4 at 3.19 and 4 at 3.29 Å)", "Cu1": "4 Cu at 2.64 Å and 5 Sc (1 at 2.69 and 4 at 2.75 Å)", "Cu2": "5 Cu (4 at 2.64 and 1 at 2.88 Å) and 5 Sc (1 at 2.71 and 4 at 2.74 Å)"}, "lowest_mixture_of_other_formulas": [{"formula": "ScCu", "space_group": "Pm-3m", "share_of_atoms": 0.571, "formation_energy_eV_per_atom": -0.27, "structure_is_from": "the Materials Project"}, {"formula": "ScCu2", "space_group": "I4/mmm", "share_of_atoms": 0.429, "formation_energy_eV_per_atom": -0.245, "structure_is_from": "the Materials Project"}], "energy_above_that_mixture_meV_per_atom": 73}, "notes_on_the_results": {"notes": ["The magnetic order is undecided, since the lowest states are too close to rank with confidence."]}, "run_times": {"relaxation_and_ground_state": ["The learned potential PET-MAD, first guess at the structure, which DFT may not use (7 atoms): 11 s on 4 vCPUs (AMD EPYC).", "r²SCAN single point, 10 runs: from 14 s (7 atoms, 100 k-points, spin-polarised) to 64 s (14 atoms, 200 k-points, spin-polarised, light settings) on 4 vCPUs (Intel Xeon), summing to 6.3 min.", "r²SCAN single point, 7 runs (spin-polarised): from 15 s (14 atoms, 196 k-points, light settings) to 60 s (28 atoms, 288 k-points) on 16 vCPUs, summing to 3.7 min.", "r²SCAN relaxation, 2 runs (spin-polarised): 13 s (7 atoms, 324 k-points, 7 steps) and 62 s (28 atoms, 80 k-points, 6 steps) on 16 vCPUs (AMD EPYC).", "r²SCAN single point with band energies (14 atoms, 576 k-points, bands at 120 k-points, spin-polarised): 83 s on 16 vCPUs (Intel Xeon).", "Together these used 2.1 vCPU-hours."]}}